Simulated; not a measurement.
{"series": "Ions by the loss of X from BrX, in the gas", "what_changes": "the ligand X", "about": "These values are gathered from the members' own records, and the series may have further members that aren't given here. A pair of members is compared in the methods that have both. The methods disagree on it if two put it in opposite orders, each by more than any stated margin, and it's otherwise too close to tell if one is within that margin. Signs are counted likewise. A percentage is null where the mean size is within the margin. Agreement between methods doesn't show that they're right.", "quantities": [{"quantity": "the threshold at 0 K of dissociative attachment, with the electron on what is lost, in eV", "methods_and_checks": ["A threshold is the least energy that an electron has to bring for the parts at rest, with no barrier or resonance calculated, and a negative one means that the step gives out energy. Single points in PySCF, in a triple-zeta basis with diffuse functions (quadruple zeta for CCSD(T)), on ωB97X-D3(BJ) structures, with a shared spin–orbit shift and, unless the value is vertical, zero-point energy. A member may never have been made. Each ion has the lowest form that any start reached. Other isomers weren't searched for, and may lie lower. Thresholds of attachment aren't checked against measurements."], "members": [{"member": "e⁻ + HBr → Br + H⁻ (X = H)", "ωB97M-V": 2.86, "PBE0-D3(BJ)": 3.03, "r²SCAN-D4": 3.01, "B2GP-PLYP-D3(BJ)": 3.05, "CCSD(T)": 2.94}, {"member": "e⁻ + BrF → Br + F⁻ (X = F)", "ωB97M-V": -0.85, "PBE0-D3(BJ)": -0.76, "r²SCAN-D4": -0.75, "B2GP-PLYP-D3(BJ)": -0.96, "CCSD(T)": -0.85}, {"member": "e⁻ + BrCl → Br + Cl⁻ (X = Cl)", "ωB97M-V": -1.43, "PBE0-D3(BJ)": -1.28, "r²SCAN-D4": -1.33, "B2GP-PLYP-D3(BJ)": -1.46, "CCSD(T)": -1.41}], "agreement": {"margin": 0.05, "all methods": {"on_each_member's_sign": {"agree": 3, "disagree": 0}, "on_each_pair's_order": {"agree": 3, "disagree": 0}}, "PBE0-D3(BJ) against ωB97M-V": {"on_each_member's_sign": {"agree": 3, "disagree": 0}, "on_each_pair's_order": {"agree": 3, "disagree": 0}, "mean_difference": 0.137, "mean_absolute_difference_as_percent_of_the_mean_size": 8.0, "mean_absolute_difference_in_changes_between_members_as_percent_of_their_mean_size": 1.9}, "r²SCAN-D4 against ωB97M-V": {"on_each_member's_sign": {"agree": 3, "disagree": 0}, "on_each_pair's_order": {"agree": 3, "disagree": 0}, "mean_difference": 0.117, "mean_absolute_difference_as_percent_of_the_mean_size": 6.8, "mean_absolute_difference_in_changes_between_members_as_percent_of_their_mean_size": 1.2}, "B2GP-PLYP-D3(BJ) against ωB97M-V": {"on_each_member's_sign": {"agree": 3, "disagree": 0}, "on_each_pair's_order": {"agree": 3, "disagree": 0}, "mean_difference": 0.0167, "mean_absolute_difference_as_percent_of_the_mean_size": 6.4, "mean_absolute_difference_in_changes_between_members_as_percent_of_their_mean_size": 7.0}, "CCSD(T) against ωB97M-V": {"on_each_member's_sign": {"agree": 3, "disagree": 0}, "on_each_pair's_order": {"agree": 3, "disagree": 0}, "mean_difference": 0.0333, "mean_absolute_difference_as_percent_of_the_mean_size": 1.9, "mean_absolute_difference_in_changes_between_members_as_percent_of_their_mean_size": 1.9}}}, {"quantity": "the threshold at 0 K of dissociative ionisation, in eV", "methods_and_checks": ["A threshold is the least energy that an electron has to bring for the parts at rest, with no barrier or resonance calculated, and a negative one means that the step gives out energy. Single points in PySCF, in a triple-zeta basis with diffuse functions (quadruple zeta for CCSD(T)), on ωB97X-D3(BJ) structures, with a shared spin–orbit shift and, unless the value is vertical, zero-point energy. A member may never have been made. Each ion has the lowest form that any start reached. Other isomers weren't searched for, and may lie lower. The check that follows covers only the members that are marked as within it. On 16 measured thresholds of dissociative ionisation (of halomethanes, three hydrides and three carbonyls), ωB97M-V is off by a mean of 0.25 eV (2.1%), which passes the limit of 3% that was set beforehand, as do its trends."], "members": [{"member": "e⁻ + HBr → Br⁺ + H + 2 e⁻ (X = H)", "ωB97M-V": 15.33, "PBE0-D3(BJ)": 15.37, "r²SCAN-D4": 15.5, "B2GP-PLYP-D3(BJ)": 15.23, "CCSD(T)": 15.34}, {"member": "e⁻ + BrF → Br⁺ + F + 2 e⁻ (X = F)", "ωB97M-V": 14.2, "PBE0-D3(BJ)": 14.21, "r²SCAN-D4": 14.35, "B2GP-PLYP-D3(BJ)": 14.06, "CCSD(T)": 14.17}, {"member": "e⁻ + BrCl → Br⁺ + Cl + 2 e⁻ (X = Cl)", "ωB97M-V": 13.87, "PBE0-D3(BJ)": 13.99, "r²SCAN-D4": 14.05, "B2GP-PLYP-D3(BJ)": 13.72, "CCSD(T)": 13.79}], "agreement": {"margin": 0.05, "all methods": {"on_each_member's_sign": {"agree": 3, "disagree": 0}, "on_each_pair's_order": {"agree": 3, "disagree": 0}}, "PBE0-D3(BJ) against ωB97M-V": {"on_each_member's_sign": {"agree": 3, "disagree": 0}, "on_each_pair's_order": {"agree": 3, "disagree": 0}, "mean_difference": 0.0567, "mean_absolute_difference_as_percent_of_the_mean_size": 0.4, "mean_absolute_difference_in_changes_between_members_as_percent_of_their_mean_size": 7.5}, "r²SCAN-D4 against ωB97M-V": {"on_each_member's_sign": {"agree": 3, "disagree": 0}, "on_each_pair's_order": {"agree": 3, "disagree": 0}, "mean_difference": 0.167, "mean_absolute_difference_as_percent_of_the_mean_size": 1.2, "mean_absolute_difference_in_changes_between_members_as_percent_of_their_mean_size": 2.1}, "B2GP-PLYP-D3(BJ) against ωB97M-V": {"on_each_member's_sign": {"agree": 3, "disagree": 0}, "on_each_pair's_order": {"agree": 3, "disagree": 0}, "mean_difference": -0.13, "mean_absolute_difference_as_percent_of_the_mean_size": 0.9, "mean_absolute_difference_in_changes_between_members_as_percent_of_their_mean_size": 3.4}, "CCSD(T) against ωB97M-V": {"on_each_member's_sign": {"agree": 3, "disagree": 0}, "on_each_pair's_order": {"agree": 3, "disagree": 0}, "mean_difference": -0.0333, "mean_absolute_difference_as_percent_of_the_mean_size": 0.3, "mean_absolute_difference_in_changes_between_members_as_percent_of_their_mean_size": 6.2}}}, {"quantity": "the threshold at 0 K of dissociative attachment, with the electron on what remains, in eV", "methods_and_checks": ["A threshold is the least energy that an electron has to bring for the parts at rest, with no barrier or resonance calculated, and a negative one means that the step gives out energy. Single points in PySCF, in a triple-zeta basis with diffuse functions (quadruple zeta for CCSD(T)), on ωB97X-D3(BJ) structures, with a shared spin–orbit shift and, unless the value is vertical, zero-point energy. A member may never have been made. Each ion has the lowest form that any start reached. Other isomers weren't searched for, and may lie lower. Thresholds of attachment aren't checked against measurements."], "members": [{"member": "e⁻ + HBr → Br⁻ + H (X = H)", "ωB97M-V": 0.39, "PBE0-D3(BJ)": 0.36, "r²SCAN-D4": 0.36, "B2GP-PLYP-D3(BJ)": 0.32, "CCSD(T)": 0.41}, {"member": "e⁻ + BrF → Br⁻ + F (X = F)", "ωB97M-V": -0.74, "PBE0-D3(BJ)": -0.8, "r²SCAN-D4": -0.79, "B2GP-PLYP-D3(BJ)": -0.84, "CCSD(T)": -0.77}, {"member": "e⁻ + BrCl → Br⁻ + Cl (X = Cl)", "ωB97M-V": -1.07, "PBE0-D3(BJ)": -1.02, "r²SCAN-D4": -1.09, "B2GP-PLYP-D3(BJ)": -1.18, "CCSD(T)": -1.14}], "agreement": {"margin": 0.05, "all methods": {"on_each_member's_sign": {"agree": 3, "disagree": 0}, "on_each_pair's_order": {"agree": 3, "disagree": 0}}, "PBE0-D3(BJ) against ωB97M-V": {"on_each_member's_sign": {"agree": 3, "disagree": 0}, "on_each_pair's_order": {"agree": 3, "disagree": 0}, "mean_difference": -0.0133, "mean_absolute_difference_as_percent_of_the_mean_size": 6.4, "mean_absolute_difference_in_changes_between_members_as_percent_of_their_mean_size": 7.5}, "r²SCAN-D4 against ωB97M-V": {"on_each_member's_sign": {"agree": 3, "disagree": 0}, "on_each_pair's_order": {"agree": 3, "disagree": 0}, "mean_difference": -0.0333, "mean_absolute_difference_as_percent_of_the_mean_size": 4.5, "mean_absolute_difference_in_changes_between_members_as_percent_of_their_mean_size": 2.1}, "B2GP-PLYP-D3(BJ) against ωB97M-V": {"on_each_member's_sign": {"agree": 3, "disagree": 0}, "on_each_pair's_order": {"agree": 3, "disagree": 0}, "mean_difference": -0.0933, "mean_absolute_difference_as_percent_of_the_mean_size": 12.7, "mean_absolute_difference_in_changes_between_members_as_percent_of_their_mean_size": 2.7}, "CCSD(T) against ωB97M-V": {"on_each_member's_sign": {"agree": 3, "disagree": 0}, "on_each_pair's_order": {"agree": 3, "disagree": 0}, "mean_difference": -0.0267, "mean_absolute_difference_as_percent_of_the_mean_size": 5.5, "mean_absolute_difference_in_changes_between_members_as_percent_of_their_mean_size": 6.2}}}]}